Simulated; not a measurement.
{"fragment": "Al(N(CH3)2)Cl", "formula": "AlC2H6NCl", "face": "θ-CuAl₂(001)", "about": "Part of a network of reactions for the thermal atomic layer deposition of CuAl2 on itself. The slab was cut from the crystal at rev-vdW-DF2's lattice (a = 6.044, c = 4.870 Å), and is 7.1 Å thick, with its lowest 55% of atoms held and Al outermost. In rev-vdW-DF2 it had the lowest surface energy of 29 endings of 9 low-index faces that aren't polar, each in its smallest cell, at chemical potentials midway between those of the film's equilibria with its two neighbouring solids. In rev-vdW-DF2's tests of this slab with Cl, CO and an adatom, a finer k-mesh than the energies' moved an energy of adsorption by up to 0.07 eV (5.8%), a wider cell (where the site was the same) by 0.02 eV (1.8%), and more held layers by 0.10 eV (8.0%), where the percentages are of those energies' mean size. The film is taken to be this form of the crystal, though it may grow in another, or be amorphous.", "method": "Plane-wave PAW DFT. rev-vdW-DF2 made the structures and vibrations, from starts that learned potentials proposed, and r²SCAN+rVV10, optB88-vdW and RPBE are single points on those structures. optB88-vdW is close kin to rev-vdW-DF2, so their agreement shows little, and RPBE has no dispersion, so it binds large fragments too weakly. A star marks what is adsorbed. Each fragment is alone in its cell on a clean face, where a film that grows is crowded and rough. Energies are electronic, with no zero-point energy unless they say so. The slab is Al64Cu24, with its lowest 48 atoms held, in a cell of 1.46 nm² by 25 Å, with a dipole correction. Its k-mesh is 3×3 for structures and 3×3 for energies, which are extrapolated from a Gaussian smearing of 0.2 eV. Each energy had a search for lower electronic states. rev-vdW-DF2's also tested for a magnet, and the other methods have spin only where it found one. Free molecules and solids were relaxed in rev-vdW-DF2 too, in cells and meshes of their own, and each method has one cutoff for them and the slab. Atoms count as bonded within 1.22 times the sum of their covalent radii plus 0.1 Å, and hollows of different stacking aren't told apart. Wavenumbers are with the slab held still, so by the reduced mass the stretch of a bond to one of its atoms is too low, by up to about half where that atom is much the lighter.", "search": "The learned potential PET-MAD relaxed 112 starts, which were made by docking it at random sites. It then tried 96 changes to the lowest. Another learned potential relaxed 144 more starts. DFT relaxed 5 of the proposed structures.", "known_errors": ["Against 9 binding energies of H, O and small molecules on Ru, Rh and Ir, derived from measurements, the mean absolute error was 0.33 eV (29% of the mean size) in rev-vdW-DF2, 0.49 (43%) in r²SCAN+rVV10, 0.33 (29%) in optB88-vdW and 0.29 (25%) in RPBE. In rev-vdW-DF2, all of them were too strong. RPBE's error is mostly that of NH₃ and two alkanes, which it binds too weakly or not at all. In rev-vdW-DF2, 7 differences between them of over 0.2 eV (0.61 on average) were 25% off, and 100% had the right sign. So rev-vdW-DF2 missed our pass mark (0.2 eV and 25%, with differences under 50% off and 85% right in sign). Trends between faces are barely tested. No measured case had a halogen, a precursor or a large ligand, or was on Mo or a compound.", "In all 26 whole reactions that were checked against tabulated enthalpies (of metal halides, carbonyls and RuO₄), all four methods put the way from the gaseous precursor to the film too far uphill, by a mean 1.6 to 1.9 eV a molecule (47% to 57% of the mean size). Their spread doesn't show this error, and how it's shared among the steps is unknown.", "A random 75 early fragments were searched again, about three times as hard and from another seed. In rev-vdW-DF2 that found a state over 0.1 eV lower (3% of a mean formation energy) in 6 of them, by at most 0.8 eV. The larger ones among them had had about 50 to 65 starts on PET-MAD, where later ones have 112."], "first_starts_that_became_something_else_on_PET-MAD": {"Al(N(CH3)2)* + Cl*": 3}, "formation_energy_eV": {"reaction": "Al(solid) + 2 CH4(g) + NH3(g) + HCl(g) → Al(N(CH3)2)Cl* + 3 H2(g)", "rev-vdW-DF2": -1.18, "r²SCAN+rVV10": -1.04, "optB88-vdW": -1.52, "RPBE": 0.1, "range": "1.62 eV, 169% of their mean size (0.48 eV without RPBE)", "signs": "differ, but only by RPBE's"}, "in_rev-vdW-DF2": {"bonded": "Al to 3 Al; N to 1 Al", "bonds_to_the_slab_Å": {"Al1–Al(s)": [2.59, 2.59, 3.08], "N6–Al(s)": [2.0]}, "own_bonds_Å": {"Al1–N6": 1.97, "C2–N6": 1.49, "N6–C7": 1.49, "Al1–Cl11": 2.15}, "bader_charge_e": -0.01, "bader_charges_e": {"Al1": 1.72, "C2": 0.28, "N6": -1.51, "C7": 0.28, "Cl11": -0.83}, "work_function_eV": {"clean": 4.06, "with_it": 4.31}, "largest_move_of_a_slab_atom_Å": 0.64, "poses_and_their_eV_above_it_on_the_structures_mesh": [["Al to 3 Al; N to 1 Al", 0.0], ["Al to 3 Al; N to 1 Al", 0.18], ["Al to 3 Al and 1 Cu; N to 1 Al", 0.32], ["Al to 4 Al and 1 Cu; N to 1 Al; Cl to 1 Al", 0.54]], "structure_Å": "Al1 0.00 0.00 2.11; C2 2.59 0.88 2.97; H3 2.33 0.64 4.01; H4 3.39 1.65 2.97; H5 2.97 -0.02 2.48; N6 1.39 1.39 2.25; C7 0.88 2.59 2.97; H8 -0.02 2.97 2.48; H9 1.65 3.39 2.97; H10 0.63 2.33 4.01; Cl11 -0.58 -0.58 4.10; Al(s) 1.03 -1.59 0.33; Al(s) 1.78 1.78 0.33; Al(s) -1.59 1.03 0.33"}, "run_times": ["a search for a fragment's poses with the learned potential PET-MAD (99 atoms): 583 s on 16 vCPUs (Intel Xeon).", "relaxations with a learned potential, and not DFT (99 atoms): 23 s on one shared H100.", "rev-vdW-DF2 relaxation of a slab, 6 runs (88 to 99 atoms): 45 to 639 s each on 16 vCPUs (AMD EPYC, Intel Xeon).", "rev-vdW-DF2 single point on a slab, with a search for lower electronic states, 3 runs (88 to 99 atoms): 29 to 1,402 s each on 16 vCPUs (AMD EPYC, Intel Xeon).", "r²SCAN+rVV10 single point on a slab, with a search for lower electronic states, 2 runs (88 to 99 atoms): 112 to 470 s each on 16 vCPUs (AMD EPYC, Intel Xeon).", "optB88-vdW single point on a slab, with a search for lower electronic states, 2 runs (88 to 99 atoms): 32 to 163 s each on 16 vCPUs (AMD EPYC, Intel Xeon).", "RPBE single point on a slab, with a search for lower electronic states, 2 runs (88 to 99 atoms): 34 to 35 s each on 16 vCPUs (AMD EPYC).", "rev-vdW-DF2 force constants of an adsorbate by finite differences in the DFT code, 2 runs (99 atoms): 709 to 1,769 s each on 16 vCPUs (AMD EPYC, Intel Xeon)."]}